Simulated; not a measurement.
{"formula": "Ba2MgAg3Sb4", "space_group": "P-4m2", "property": "optical response and colour of a metal", "method": {"name": "r²SCAN+rVV10", "program": "dft", "known_error": "In our tests on 21 metals, its reflectance near 633 nm missed the measured one by 4 percentage points in the median, but by 19 to 28 in copper, TiN and AuAl₂, and in an earlier test by 38 in VN."}, "notes": ["The spectrum is that of independent particles, without local fields or spin–orbit coupling. The free electrons' damping isn't calculated, but taken as 0.1 eV. The transitions between bands are smeared by 0.1 eV, and their lifetimes, which would smooth peaks and dips, are left out.", "A reflectance is a flat surface's at normal incidence, and the colour is that of its mirror reflection in daylight. They and ε are means over polarisations. The film is free-standing and has that mean ε, and the sunlight is AM1.5G. The sphere is far smaller than the wavelength, and a value for a range is a mean over photon energy.", "r²SCAN+rVV10 puts the filled d bands of Ag too high, so any transitions from them begin too low, in a true metal by some tenths of an eV.", "The lowest plasmon is taken as the first energy at which ε₁ rises through zero with an ε₂ under 2, or under 5 if that zero is sharp. The strongest peak of energy loss can lie far higher. Over 8 eV ε₁ often grazes zero, so the plasmon can be many eV wide, and another zero could have counted. Its energy hasn't been tested against measurement."], "values": {"unscreened_plasma_energy_of_free_electrons_eV": 4.14, "least_unscreened_plasma_energy_over_polarisations_eV": 0.32, "polarisation_of_plasmon_and_onset": "across c", "lowest_plasmon_eV": 11.28, "interband_onset_eV": null, "reflectance_percent": {"450 nm": 45, "550 nm": 41, "633 nm": 36, "650 nm": 35}, "permittivity_at_633_nm": {"ε1": 11, "ε2": 9.2}, "interband_ε2": {"0.5 eV": 2.3, "0.75 eV": 3.1, "1 eV": 4.1, "1.25 eV": 4.5, "1.5 eV": 4.5, "2 eV": 9.3, "3 eV": 16, "5 eV": 7.5}, "colour_CIELAB": {"L*": 70, "a*": -2, "b*": -5, "C*": 6}, "sunlight_absorbed_by_an_opaque_piece_percent": 54, "daylight_through_a_10_nm_film_percent": 32, "width_of_hyperbolic_range_eV": 0.84, "absorption_of_a_small_sphere_in_water_um2_per_um3": {"400 to 700 nm": 11, "700 to 1350 nm": 10}, "mean_interband_ε2_from_800_to_2500_nm": 3.8}, "structure": {"cell": {"a": 4.832, "c": 11.725}, "sites": [["Ba", "2g", 0, 0.5, 0.2577], ["Mg", "1a", 0, 0, 0], ["Ag", "1b", 0.5, 0.5, 0], ["Ag", "2g", 0, 0.5, 0.6303], ["Sb", "1c", 0.5, 0.5, 0.5], ["Sb", "1d", 0, 0, 0.5], ["Sb", "2g", 0, 0.5, 0.8639]], "relaxed_in": "r²SCAN+rVV10", "starting_structure": "a calculated one from the Alexandria database"}, "ground_state": {"method": "r²SCAN+rVV10", "program": "dft", "energy_above_hull_meV_per_atom": 7, "magnetic_order": "none"}, "notes_on_the_results": {"notes": ["The free electrons' plasma energy is 4.14 eV (5.1 across c and 0.3 along c). The plasmon is given for light polarised across c, where the crystal conducts best. That polarisation's ε₁ first rises through zero at 1.43 eV, but with an ε₂ of 5.3 that is too damped to count as a plasmon. The lowest zero that is sharp, or has little loss, is the plasmon at 11.28 eV.", "Up to 8 eV, the mean ε₂ of the transitions between bands has a local peak of 16 at 2.9 eV. For light polarised across c, the ε₂ of the transitions between bands is already over 1 at 0.3 eV, the lowest energy that is looked at, so no onset is given. A clear window, in which it stays under 1 just above the plasmon, is looked for only where the plasmon lies under 5 eV.", "At 633 nm, by axis, ε is 7.0 + 7.3i across c and 20 + 13i along c. Depending on the polarisation, it reflects 31% across c and 45% along c, a contrast of 14 points.", "Between 0.5 and 5 eV, a small sphere of it in water absorbs with its most prominent peak at 1.32 eV, where its cross-section for each volume is 16 μm² per μm³ and ε is −2.4 + 5.8i for the polarisation that absorbs most. By 5 eV that cross-section has risen further, to 71. The sphere's plasmon needs ε₁ near −3.5 and a small ε₂.", "From 0.3 eV, the lowest energy that is looked at, to 1.14 eV the crystal is hyperbolic: ε₁ is negative for one polarisation and positive for another, and in both larger in size than ε₂. The loss matters least at 0.58 eV, where ε is −62 + 15i across c and 17 + 2.6i along c. Its upper end is set by the negative ε₁, and just beyond it ε is −6.4 + 6.5i across c."]}, "run_times": {"this_property": ["r²SCAN+rVV10 single point with independent-particle optics (10 atoms, 256 k-points, 128-point k-mesh for the optics, 160 bands, k·p interpolation between the k-points): 2.2 min on 4 vCPUs (AMD EPYC)."]}}